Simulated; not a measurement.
{"step": "Ir(CF3C(O)CC(CF3)O)* → Ir* + CF3C(O)CC(CF3)O*", "face": "Ir(111)", "about": "Part of a network of reactions for the thermal atomic layer deposition of Ir on itself. The slab was cut from the crystal at rev-vdW-DF2's lattice (a = 3.859 Å), and is 11.1 Å thick, with its lowest 67% of atoms held. In rev-vdW-DF2's tests of this slab with Cl, CO and an adatom, a finer k-mesh than the energies' moved an energy of adsorption by up to 0.02 eV (1.0%), a wider cell (where the site was the same) by 0.05 eV (2.3%), and more held layers by 0.06 eV (2.9%), where the percentages are of those energies' mean size.", "method": "Plane-wave PAW DFT in our DFT code. rev-vdW-DF2 made the structures and vibrations, from starts that learned potentials proposed, and r²SCAN+rVV10, optB88-vdW and RPBE are single points on those structures. optB88-vdW is close kin to rev-vdW-DF2, so their agreement shows little, and RPBE has no dispersion, so it binds large fragments too weakly. A star marks what is adsorbed. Each fragment is alone in its cell on a clean face, where a film that grows is crowded and rough. Energies are electronic, with no zero-point energy unless they say so. The slab is Ir150, with its lowest 100 atoms held, in a cell of 1.61 nm² by 30 Å, with a dipole correction. Its k-mesh is 2×2 shifted for structures and 3×3 shifted for energies, which are extrapolated from a Gaussian smearing of 0.2 eV. Each energy had a search for lower electronic states. rev-vdW-DF2's also tested for a magnet, and the other methods have spin only where it found one. Wavenumbers are with the slab held still, so by the reduced mass the stretch of a bond to one of its atoms is too low, by up to about half where that atom is much the lighter. Reactants and products are each at their lowest found, and apart, from runs that aren't among those timed here. Atoms count as bonded within 1.22 times the sum of their covalent radii plus 0.1 Å, and hollows of different stacking aren't told apart.", "search": "The learned potential PET-MAD began 32 scans, and refined the lowest, which it also tried at 24 other places. Another learned potential climbed from 32 copies of the lowest tops. DFT tried 3 of the lowest paths, and a lower one may exist. Moves between sites and conformers are taken to be faster than the step. One calculator jumped between all these structures, which is the likely cause of any warning on its trajectory's energy.", "known_errors": ["Against 15 barriers of small molecules on Ru, Rh, Ir and NiAl, derived from measurements (three are those of functionals that match molecular beams, one of them RPBE), the mean absolute error was 0.41 eV (46% of the mean size) in rev-vdW-DF2, 0.50 (55%) in r²SCAN+rVV10, 0.35 (39%) in optB88-vdW and 0.16 (18%) in RPBE. On average rev-vdW-DF2 put the 7 from the gas 0.56 eV (77%) too low, the 5 splittings on the surface 0.29 eV (31%) too low and the 3 recombinations 0.28 eV (22%) too high. In rev-vdW-DF2, 29 differences between them of over 0.2 eV (0.87 on average) were 58% off, and 86% had the right sign. So rev-vdW-DF2 missed our pass mark (0.2 eV and 25%, with differences under 50% off and 85% right in sign). RPBE met it. Trends between faces are barely tested. No measured case had a halogen, a precursor or a large ligand, or was on Mo or a silicide.", "In all 26 whole reactions that were checked against tabulated enthalpies (of metal halides, carbonyls and RuO₄), all four methods put the way from the gaseous precursor to the film too far uphill, by a mean 1.6 to 1.9 eV a molecule (47% to 57% of the mean size). Their spread doesn't show this error, and how it's shared among the steps is unknown.", "A random 162 steps were searched again on PET-MAD alone, about three times as hard and from another seed. In rev-vdW-DF2 its top was over 0.1 eV lower (about 14% of a typical barrier) in 24, and that much higher in 11. Only 10 of the lower ones were converged saddles that lead to the products, and those were at most 0.5 eV lower.", "As a test of the program alone, VASP made r²SCAN+rVV10 single points on the same structures for 1099 steps of smaller fragments without spin. Its barriers differed from our DFT code's by a mean 0.004 eV (0.6% of their mean size), and by at most 0.03."], "outcome": "The top is a saddle that was converged on DFT's forces, with a negative curvature along its mode. DFT relaxations from its two sides gave the structures before and after it. Those could stop at 0.05 eV/Å, so either may be a shelf and no true minimum.", "top_above_the_reactants_eV": {"rev-vdW-DF2": 1.01, "r²SCAN+rVV10": 1.1, "optB88-vdW": 0.95, "RPBE": 0.87, "range": "0.23 eV, 23% of their mean size (0.15 eV without RPBE)"}, "reaction_energy_eV": {"rev-vdW-DF2": 0.37, "r²SCAN+rVV10": 0.48, "optB88-vdW": 0.31, "RPBE": 0.12, "range": "0.36 eV, 113% of their mean size (0.17 eV without RPBE)", "signs": "agree"}, "rates": {"about": "By transition-state theory, at kT/h over the highest in free energy of the top and the two sides, with no tunnelling, diffusion or count of equivalent paths. Where two fragments meet, a constant is per site, and is to be multiplied by both coverages. The adsorbate's atoms vibrate harmonically on a rigid slab, with imaginary modes and those under 50 cm⁻¹ raised to that, which understates the entropy of what is loosely bound.", "°C": [200, 300, 400], "forward": {"rev-vdW-DF2_zero_point_change_to_the_top_eV": -0.01, "rev-vdW-DF2_prefactor_over_the_top_at_300_°C_per_s": "2.0e+13", "log10_rate_constant_per_s": {"rev-vdW-DF2": [2.5, 4.5, 5.8], "r²SCAN+rVV10": [1.6, 3.6, 5.1], "optB88-vdW": [3.2, 5.0, 6.3], "RPBE": [4.0, 5.7, 6.8], "range": [2.4, 2.1, 1.7], "range_without_RPBE": [1.6, 1.4, 1.2]}}, "backward": {"rev-vdW-DF2_zero_point_change_to_the_top_eV": -0.03, "rev-vdW-DF2_prefactor_over_the_top_at_300_°C_per_s": "6.7e+12", "log10_rate_constant_per_s": {"rev-vdW-DF2": [6.3, 7.5, 8.3], "r²SCAN+rVV10": [6.5, 7.6, 8.4], "optB88-vdW": [6.3, 7.5, 8.3], "RPBE": [5.1, 6.5, 7.4], "range": [1.4, 1.1, 1.0], "range_without_RPBE": [0.2, 0.1, 0.1]}}}, "in_rev-vdW-DF2": {"apart": {"Ir(CF3C(O)CC(CF3)O)*": "Ir to 3 Ir; O to 1 Ir; C to 2 Ir; C to 1 Ir", "Ir*": "Ir to 3 Ir", "CF3C(O)CC(CF3)O*": "O to 1 Ir (×2); C to 2 Ir"}, "along_the_path": {"before": {"eV_against_the_top_on_the_structures_mesh": -0.9, "parting_Ir1–O2_Å": 1.94, "bonded": "Ir to 3 Ir; C to 1 Ir; C to 2 Ir; O to 1 Ir"}, "top": {"eV_against_the_top_on_the_structures_mesh": 0.0, "parting_Ir1–O2_Å": 2.61, "bonded": "Ir to 3 Ir; C to 2 Ir; O to 1 Ir"}, "after": {"eV_against_the_top_on_the_structures_mesh": -0.35, "parting_Ir1–O2_Å": 3.56, "bonded": "Ir to 3 Ir; O to 1 Ir (×2); C to 2 Ir"}}, "at_the_top": {"bonds_to_the_slab_Å": {"Ir1–Ir(s)": [2.4, 2.45, 2.52], "C4–Ir(s)": [2.12, 2.2], "O6–Ir(s)": [2.06]}, "own_bonds_Å": {"O2–C3": 1.26, "C3–C4": 1.47, "C4–C5": 1.43, "C5–O6": 1.27, "C5–C7": 1.54, "C7–F8": 1.34, "C7–F9": 1.35, "C7–F10": 1.36, "C3–C11": 1.56, "C11–F12": 1.35, "C11–F13": 1.35, "C11–F14": 1.35}, "bader_charge_e": -0.73, "bader_charges_e": {"Ir1": 0.07, "O2": -1.05, "C3": 0.85, "C4": -0.22, "C5": 0.8, "O6": -1.01, "C7": 1.77, "F8": -0.62, "F9": -0.61, "F10": -0.62, "C11": 1.78, "F12": -0.63, "F13": -0.63, "F14": -0.61}, "work_function_eV": {"clean": 5.75, "with_it": 5.63}, "d_band_centre_of_the_bonded_atoms_when_clean_eV": -2.13, "largest_move_of_a_slab_atom_Å": 0.21, "wavenumbers_cm-1": "145i 30 37 52 63 67 86 100 101 117 148 159 163 179 207 261 273 307 402 410 467 484 494 499 569 583 602 666 683 703 749 839 1042 1069 1077 1124 1127 1143 1214 1291 1418 1435", "structure_Å": "Ir1 0.00 0.00 1.82; O2 -2.25 1.16 2.46; C3 -3.13 0.26 2.50; C4 -3.00 -1.04 1.84; C5 -2.84 -2.24 2.60; O6 -2.85 -3.40 2.08; C7 -2.52 -2.26 4.11; F8 -1.81 -3.34 4.44; F9 -3.65 -2.24 4.85; F10 -1.79 -1.16 4.45; C11 -4.36 0.58 3.40; F12 -5.29 -0.39 3.37; F13 -4.94 1.75 3.05; F14 -3.94 0.71 4.68; Ir(s) -1.57 -1.05 0.16; Ir(s) 1.40 -1.04 0.10; Ir(s) -0.07 1.59 0.02; Ir(s) -4.22 -0.97 0.10; Ir(s) -2.84 -3.41 0.03"}}, "notes": ["Whatever has over nine atoms other than H is in a wider cell than the rest. Each energy is taken against its own cell's clean slab."], "run_times": ["a search for a fragment's poses with the learned potential PET-MAD (164 atoms): 1,598 s on 16 vCPUs (AMD EPYC).", "a search for a step's saddles with the learned potential PET-MAD (164 atoms): 2,918 s on 16 vCPUs (Intel Xeon).", "rev-vdW-DF2 search for a saddle and its ends in our DFT code, with the learned potential PET-MAD choosing the steps, 2 runs (164 atoms): 2,719 to 4,227 s each on 16 vCPUs (Intel Xeon).", "rev-vdW-DF2 relaxation of a slab in our DFT code (150 atoms): 177 s on 16 vCPUs (AMD EPYC).", "a run of our DFT code that needed more memory, 2 runs (150 to 164 atoms): 260 to 332 s each on 16 vCPUs (AMD EPYC, Intel Xeon).", "rev-vdW-DF2 single point on a slab in our DFT code, with a search for lower electronic states, 2 runs (150 to 164 atoms): 869 to 962 s each on 32 vCPUs (AMD EPYC).", "r²SCAN+rVV10 single point on a slab in our DFT code, with a search for lower electronic states, 2 runs (150 to 164 atoms): 475 to 1,229 s each on 16 vCPUs (AMD EPYC).", "optB88-vdW single point on a slab in our DFT code, with a search for lower electronic states, 2 runs (150 to 164 atoms): 189 to 277 s each on 16 vCPUs (AMD EPYC).", "RPBE single point on a slab in our DFT code, with a search for lower electronic states, 2 runs (150 to 164 atoms): 123 to 190 s each on 16 vCPUs (AMD EPYC).", "rev-vdW-DF2 single point on a slab in our DFT code, with a search for lower electronic states (150 atoms): 111 s on 16 vCPUs (AMD EPYC).", "searches for saddles and their ends with a learned potential, and not DFT (164 atoms): 26 s on one shared H100.", "rev-vdW-DF2 force constants of an adsorbate by finite differences in our DFT code, 3 runs (164 atoms): 1,547 to 2,381 s each on 16 vCPUs (AMD EPYC, Intel Xeon)."]}